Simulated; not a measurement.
{"formula": "YTaO4", "space_group": "P2/c", "property": "point defect", "of": {"defect": "N on O's site", "site": ["O", "4g", 0.2683, 0.4367, 0.9925]}, "method": {"name": "HSE06 supercell at one k-point, with the atoms held where r²SCAN left them after a search in PBEsol, and corrected for its size", "program": "VASP 6.6.1, with our DFT code for the band gap and the permittivities, and pydefect 0.10.1 for the correction", "known_error": "Only two deep acceptors' levels were checked, which were 0.06 and 0.13 eV deeper than measured."}, "notes": ["In such a compound of Ta, HSE06's gap may be too wide as well as too narrow, and the levels' depths err with it.", "The remaining notes are on the crystal's structure and ground state.", "In a wide-gap oxide of Ti, V, Nb, Ta, Mo or W, the gap in r²SCAN is typically 0 to 15% below the measured edge of absorption, by our tests."], "caution": "Some of these results are doubtful; see the notes after them.", "values": {"host_band_gap_eV": 5.67, "stable_charges": [3, 1, -1], "further_charges_may_be_stable": true, "transition_levels": [{"charges": "+3/+1", "above_valence_band_eV": 1.76, "below_conduction_band_eV": 3.91}, {"charges": "+1/-1", "above_valence_band_eV": 1.9, "below_conduction_band_eV": 3.78}]}, "structure": {"cell": {"a": 5.115, "b": 5.459, "c": 5.305, "beta": 96.46}, "sites": [["Y", "2e", 0, 0.234, 0.25], ["Ta", "2f", 0.5, 0.6947, 0.25], ["O", "4g", 0.2512, 0.0841, 0.5994], ["O", "4g", 0.2683, 0.4367, 0.9925]], "relaxed_in": "r²SCAN", "starting_structure": "a measured one from the Crystallography Open Database"}, "ground_state": {"method": "r²SCAN", "program": "our DFT code", "energy_above_hull_meV_per_atom": 0, "magnetic_order": "none"}, "notes_on_the_results": {"notes": ["Charges from +3 to −1 were calculated, in a supercell of 72 atoms whose images lie 9.5 Å apart. There, at one mean-value k-point, away from Γ, VASP relaxed 15 defect structures with PBEsol, and then, with r²SCAN, the best at each charge that the defect held. A relaxation stops, often at its first step in the second functional, once it is predicted to gain under 4 meV more in the first or 8 meV in the second, and that gain is counted. One that runs out of steps may have up to 50 meV left. The size correction (after Kumagai and Oba) uses a static permittivity of 13 to 21 by axis. Of two sites it is on the one that is lowest at a charge of −1, by 0.49 eV in PBEsol. Its other charges were started only there, and on another site its levels may differ.", "VASP then ran HSE06 on five of the defect's structures and on the perfect cell, with the atoms held. Those are the states that were stable in r²SCAN or might become so, and the hybrid hasn't tested any other charge. The valence-band top is the perfect cell's highest level, moved by r²SCAN's step from its k-point to the true top, and the gap of 5.7 eV is HSE06's by our DFT code. These values leave out spin–orbit coupling, which narrows the ground state's gap by 0.03 eV.", "As the Fermi level rises through the gap, the defect's charge goes from +3 to +1, then −1. (+3/+1) lies 1.76 eV above the valence-band top and 3.91 eV below the conduction-band bottom. It takes more than one electron at once, but there the charge +2 lies 0.01 eV higher, so near that a negative U isn't shown. (+1/−1) lies 1.90 eV above the valence-band top and 3.78 eV below the conduction-band bottom. It takes more than one electron at once, but there the charge 0 lies 0.04 eV higher, so near that a negative U isn't shown.", "Counting from the valence-band top, the study from r²SCAN's energies, in the same gap, has (+3/+2) at 1.63 eV; (+2/+1) at 1.70 eV; (+1/0) at 1.73 eV; (0/−1) at 1.93 eV.", "At a charge of −1, it has 2 Ta at 1.95 to 2.08 Å and 2 Y at 2.32 to 2.44 Å, where O had 2 Ta at 1.98 to 2.21 Å and 2 Y at 2.32 to 2.52 Å. At a charge of +1, it has 1 O at 1.57 Å and 2 Ta at 1.98 to 2.14 Å, where O had 2 Ta at 1.98 to 2.21 Å and 2 Y at 2.32 to 2.52 Å (of which 2 Y are now 2.79 to 2.82 Å away), and lies 0.6 Å off the site. At a charge of +3, it has 2 O at 1.45 Å, 1 Ta at 2.14 Å and 1 Y at 2.48 Å, where O had 2 Ta at 1.98 to 2.21 Å and 2 Y at 2.32 to 2.52 Å (of which 1 Y is now 3.62 Å away and 1 Ta is now 3.53 Å away), and lies 1.5 Å off the site.", "No charge more positive than +3 was calculated, though it may reach one, so a level may be missing. Only the nearest neighbours are listed, so longer bonds may be left out."]}, "run_times": {"this_property": ["Our DFT code, r²SCAN single point (12 atoms, 72 k-points): 7 s on 4 vCPUs (AMD EPYC).", "Our DFT code, HSE06 single point with band energies (12 atoms, 40 k-points, bands at 4 k-points): 84 s on 16 vCPUs (Intel Xeon).", "Our DFT code, r²SCAN single point with band energies (12 atoms, 126 k-points, bands at 4 k-points): 8 s on 4 vCPUs (AMD EPYC).", "Our DFT code, r²SCAN DFPT Γ-point phonons, permittivity and Born charges with their ground state (12 atoms, 72 k-points, further k-points of its own for the field's response): 16 s on 16 vCPUs (AMD EPYC).", "pydefect, finite-size charge corrections, 20 runs: 2 to 3 s each on 4 vCPUs, summing to 53 s.", "Its runs, timed or not, include those on the perfect crystal, and the semilocal search for the defect's structures."]}}